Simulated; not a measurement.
{"formula": "C18H24FeN14O6", "space_group": "R-3", "property": "spin–orbit splittings at the band edges", "method": {"name": "r²SCAN with spin–orbit coupling", "program": "dft", "known_error": "In our tests on 11 semiconductors with no atom heavier than tellurium, r²SCAN's split-off energies were typically 5% under the measured ones (in Carrier and Wei, arXiv:cond-mat/0403409), while its gaps are usually too narrow, and its spin splittings have had only one test against measurement (Sakano et al., arXiv:1205.3005)."}, "notes": ["The bands, and so the gap, were made self-consistent with spin–orbit coupling, with no atom moved.", "The crystal has an inversion, which with time reversal keeps every level twofold, so no band's spins are split.", "Coordinates of k are in the reciprocal axes of the conventional cell."], "caution": "The crystal's structure or ground state is in some doubt; see the notes after the results.", "structure": {"cell": {"a": 12.077, "c": 13.932}, "sites": [["Fe", "3a", 0, 0, 0], ["C", "18f", 0.0047, 0.1623, 0.17], ["C", "18f", 0.0455, 0.4267, 0.8584], ["C", "18f", 0.06, 0.5041, 0.7135], ["O", "18f", 0.0484, 0.9291, 0.3937], ["N", "6c", 0, 0, 0.3936], ["N", "18f", 0.0228, 0.5756, 0.2205], ["N", "18f", 0.045, 0.1537, 0.079], ["H", "18f", -0.0005, 0.3728, 0.922], ["H", "18f", 0.0312, 0.5182, 0.6436], ["H", "18f", 0.0531, 0.9212, 0.7869], ["H", "18f", 0.0361, 0.8223, 0.5639]], "relaxed_in": "r²SCAN+rVV10", "starting_structure": "a measured one from the Crystallography Open Database"}, "values": {"r²SCAN_gap_without_the_coupling_eV": 1.57, "r²SCAN_gap_with_the_coupling_eV": 1.53, "valence_top_at": "zone-boundary point k = (0, 1, 0.5)", "conduction_bottom_at": "near k = (0, 0, 0.5)", "valence_split_off_energy_eV": 0.079, "valence_spin_splitting_meV": 0, "valence_spin_splitting_coefficient_α_eV_Å": 0, "conduction_spin_splitting_meV": 0, "conduction_spin_splitting_coefficient_α_eV_Å": 0}, "ground_state": {"method": "r²SCAN+rVV10", "program": "dft", "energy_above_hull_meV_per_atom": 291, "magnetic_order": "none"}, "notes_on_the_results": {"notes": ["Without the coupling, the valence edge at the zone-boundary point k = (0, 1, 0.5) has three levels within 34 meV. With it, the second pair of levels there lies 70 meV lower than the first, and the third 97 meV lower. That fits one threefold level which the crystal field has split, with a split-off energy of 79 meV, though the levels' orbitals weren't examined. The coupling has the reverse of its sign in p orbitals, so papers often give this energy a minus sign.", "Without the coupling, the conduction edge isn't a threefold level that lies clear of the other bands, so it gets no split-off energy.", "The remaining notes are on the crystal's structure and ground state.", "Its volume ends 10% smaller than in the measured structure from which it began. The calculation leaves out thermal and zero-point expansion.", "An atom of Fe has a shortest bond of 1.99 Å, against 2.20 in the starting structure. So it may have ended in a lower spin state than the real crystal's, and then the structure, moments and gap aren't the real one's.", "In our tests on crystals of molecules, so narrow a gap in r²SCAN+rVV10 was typically 40 to 50% narrower than HSE06's."]}, "run_times": {"this_property": ["r²SCAN single point, 2 runs (63 atoms): 7 s (3×3×3 k-mesh) and 10 s (81 k-points) on 16 vCPUs.", "r²SCAN single point with band energies, 2 runs (63 atoms, 3×3×3 k-mesh): 9 s (bands at 36 k-points) and 18 s (bands at 69 k-points) on 16 vCPUs (AMD EPYC).", "r²SCAN+SOC single point with band energies (63 atoms, 3×3×3 k-mesh, with a search for the band edges over many further k-points): 21 s on 16 vCPUs (AMD EPYC).", "Together these used 17 vCPU-minutes."]}}